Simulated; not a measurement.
{"conductor": "CoSi (B20)", "space_group": "P2_13 (198)", "shape": "a free-standing (100) film with both faces ending in Co and Si that, as cut, lies 0.87 Å above the next layer, of Co and Si", "atoms_in_the_bare_cut's_repeat": "Co6Si6", "cover_on_the_upper_face": "H", "nominal_thickness_nm_at_r²SCAN's_lattice": 0.66, "series": ["The (100) films of CoSi (B20) with both faces ending in Co and Si that, as cut, lies 0.87 Å above the next layer, of Co and Si, with H on the upper face", "Covers on the 0.66 nm (100) film of CoSi (B20) with both faces ending in Co and Si that, as cut, lies 0.87 Å above the next layer, of Co and Si"], "about": "The ballistic conductance counts the channels that are open along the current, with the atoms at rest. It's the most that this perfect periodic structure could pass, with ideal contacts, and isn't a resistivity: a real line conducts far less once it's longer than a mean free path, and roughness can scatter its surface's states most.", "method": "Plane-wave PAW DFT in VASP, in r²SCAN, PBEsol and RPBE, at 450 eV, with the datasets H, Si and Co, about 13 Å of vacuum and no dipole correction. The structure is r²SCAN's, and in PBEsol and RPBE it's scaled evenly to that method's own bulk volume, without being relaxed again. The self-consistent run, which gives the work function, has a Gaussian smearing of 0.06 eV, and k-points that span 60 Å or more. In its fixed potential we took the bands and their slopes at 392 k-points in r²SCAN. Our own script then continued each level linearly across its cell of that mesh, found the chemical potential at 300 K, and averaged the number of open channels over the electrons' energies. The bulk's values are calculated likewise, along the same direction. The nominal thickness is that of a layer that holds the conductor's atoms at the bulk's mean volume for an atom. The adsorption energy is over the bare film and half of a molecule of H2, at 0 K and with no zero-point energy, so a negative one binds. 1 fΩ m² is 10⁻¹⁵ Ω m², and one quantum is 77.5 µS.", "structure_found_by": "It's a flat cut through the crystal. It keeps r²SCAN's bulk lattice along its plane, in the shortest repeat. PBEsol relaxed all its atoms, both as cut and from a shaken start with no symmetry. The shaken one ended no lower, to within 5 meV, so r²SCAN then relaxed the other. Longer repeats and other packings weren't searched, so it needn't be the lowest form, and a real film might reconstruct or break up. One H atom in each repeat was then set on the upper face at 6 places in turn, and the whole film was shaken and relaxed in PBEsol. Those ended up to 0.28 eV apart, and r²SCAN relaxed the lowest, in any symmetry that it nearly had and that cost it no energy. It did the same for the next that was over 0.02 eV higher, and this is the lower of the two. Other coverages, other orders and starts beneath the face weren't tried. The cover has one atom in each repeat of the bare film, or 5.2 per nm². It's perfectly ordered, so it changes the bands but scatters nothing. Its atoms lie 4.4 Å apart, in rows that are 4.4 Å apart and run at 0° to [010] and 90° to [001]. r²SCAN's relaxation has 0.1 eV of smearing, and k-points that span 40 Å or more. With those it also tried a start with parallel moments and one with mixed signs. The cell is 0.267 eV lower with moments, so it was relaxed again with them, and the other methods start from those. Each method's final run also started from larger moments, whose state is taken, with no further relaxation, if it's over 3 meV lower. Another magnetic order may be lower still. The bare film, with which it's compared, is magnetic.", "tests": "Our sums gave free electrons' exact conductance within 1% in one, two and three dimensions, but they can miscount at a node or a small gap, usually upwards, unless the mesh there is very fine. Several metals' bulk conductances are within about 1% of those that a second code, our DFT code, gave by another method, and CoSi's and CuAl2's within 3%. A finer mesh moved most tested bulks' by at most about 1%. In seven films, of Cu, Ru, Mo, NiAl, MoP, CoSi and NbAs, a cutoff of 600 eV, 5 Å more vacuum, denser k-points or a finer mesh for the bands moved r²SCAN's conductance by at most 1.1%, its excess energy by 0.4% and its work function by 0.03 eV (0.7%). ", "lab_check": "The conductance hasn't been checked against measurements. The work functions missed our check, on 24 clean faces of ten elements, in films of 1.5 nm or more, against Derry, Kern and Worth's recommended values (as arXiv:1902.07811 quotes them). On average r²SCAN's were 0.28 eV (5.9%) off, PBEsol's 0.20 eV (4.2%) and RPBE's 0.41 eV (8.7%), mostly too low, where our mark was 5%. Their changes between faces were 38 to 43% off, against a mark of 35%, though about 89% had the right sign.", "doubts": ["Some of these results are doubtful; see the notes after them."], "results": {"r²SCAN": {"ballistic_conductance_along": {"[010]": {"in_quanta_of_2e2_over_h_per_nm_of_width": 2.35, "per_area_of_the_cross_section_per_fOhm_m2": 0.277, "the_bulk's_per_fOhm_m2": 0.0657, "over_the_bulk's": 4.22, "over_the_bare_film's": 0.682, "quanta_with_the_chemical_potential_shifted_by_eV": {"-0.2": 3.24, "-0.1": 2.86, "+0.1": 1.91, "+0.2": 2.0}, "percent_in_the_up_spin": 66, "conductivity_over_the_bulk's_if_all_states_had_one_lifetime": 7.09}, "[001]": {"in_quanta_of_2e2_over_h_per_nm_of_width": 1.94, "per_area_of_the_cross_section_per_fOhm_m2": 0.229, "the_bulk's_per_fOhm_m2": 0.0657, "over_the_bulk's": 3.48, "over_the_bare_film's": 0.605, "quanta_with_the_chemical_potential_shifted_by_eV": {"-0.2": 2.61, "-0.1": 2.45, "+0.1": 1.72, "+0.2": 2.01}, "percent_in_the_up_spin": 68, "conductivity_over_the_bulk's_if_all_states_had_one_lifetime": 5.82}}, "density_of_states_at_the_chemical_potential_per_eV_and_atom_of_the_conductor": 0.244, "the_bulk's_density_of_states": 0.141, "mean_of_the_two_faces'_work_functions_eV": 4.5, "adsorption_energy_eV_per_atom": -0.32, "moments_in_the_atoms'_spheres_muB": {"least": -0.04, "most": 1.12, "sum": 3.58}}, "PBEsol": {"lengths_scaled_by": 1.0007, "ballistic_conductance_along": {"[010]": {"in_quanta_of_2e2_over_h_per_nm_of_width": 3.47, "per_area_of_the_cross_section_per_fOhm_m2": 0.408, "the_bulk's_per_fOhm_m2": 0.0757, "over_the_bulk's": 5.4, "over_the_bare_film's": 1.02, "quanta_with_the_chemical_potential_shifted_by_eV": {"-0.2": 2.11, "-0.1": 2.92, "+0.1": 3.93, "+0.2": 2.87}, "percent_in_the_up_spin": 48, "conductivity_over_the_bulk's_if_all_states_had_one_lifetime": 4.5}, "[001]": {"in_quanta_of_2e2_over_h_per_nm_of_width": 2.94, "per_area_of_the_cross_section_per_fOhm_m2": 0.346, "the_bulk's_per_fOhm_m2": 0.0757, "over_the_bulk's": 4.57, "over_the_bare_film's": 0.854, "quanta_with_the_chemical_potential_shifted_by_eV": {"-0.2": 1.87, "-0.1": 2.97, "+0.1": 3.27, "+0.2": 2.09}, "percent_in_the_up_spin": 44, "conductivity_over_the_bulk's_if_all_states_had_one_lifetime": 3.19}}, "density_of_states_at_the_chemical_potential_per_eV_and_atom_of_the_conductor": 0.841, "the_bulk's_density_of_states": 0.159, "mean_of_the_two_faces'_work_functions_eV": 4.69, "adsorption_energy_eV_per_atom": -0.26, "moments_in_the_atoms'_spheres_muB": {"least": -0.1, "most": 0.53, "sum": 0.23}}, "RPBE": {"lengths_scaled_by": 1.0161, "ballistic_conductance_along": {"[010]": {"in_quanta_of_2e2_over_h_per_nm_of_width": 3.02, "per_area_of_the_cross_section_per_fOhm_m2": 0.351, "the_bulk's_per_fOhm_m2": 0.0754, "over_the_bulk's": 4.65, "over_the_bare_film's": 1.22, "quanta_with_the_chemical_potential_shifted_by_eV": {"-0.2": 3.07, "-0.1": 2.79, "+0.1": 3.45, "+0.2": 3.43}, "percent_in_the_up_spin": 55, "conductivity_over_the_bulk's_if_all_states_had_one_lifetime": 4.96}, "[001]": {"in_quanta_of_2e2_over_h_per_nm_of_width": 2.54, "per_area_of_the_cross_section_per_fOhm_m2": 0.294, "the_bulk's_per_fOhm_m2": 0.0754, "over_the_bulk's": 3.91, "over_the_bare_film's": 1.15, "quanta_with_the_chemical_potential_shifted_by_eV": {"-0.2": 2.04, "-0.1": 2.15, "+0.1": 3.31, "+0.2": 3.28}, "percent_in_the_up_spin": 46, "conductivity_over_the_bulk's_if_all_states_had_one_lifetime": 3.2}}, "density_of_states_at_the_chemical_potential_per_eV_and_atom_of_the_conductor": 0.791, "the_bulk's_density_of_states": 0.172, "mean_of_the_two_faces'_work_functions_eV": 4.45, "adsorption_energy_eV_per_atom": -0.02, "moments_in_the_atoms'_spheres_muB": {"least": -0.01, "most": 0.82, "sum": 2.17}}, "PBEsol+SOC": {"no_result": "It's magnetic in PBEsol, and we added spin–orbit coupling only where there are no moments."}}, "agreement_on_the_conductance_per_area": {"[010]": {"range_across_methods_as_percent_of_their_mean": 38, "it_is": "above the bulk's in every method"}, "[001]": {"range_across_methods_as_percent_of_their_mean": 40, "it_is": "above the bulk's in every method"}}, "inside_the_film": {"about": "In r²SCAN. The shares of the conductance along [010] weigh each state by its projections on the atoms' spheres, which favour d orbitals.", "layers": 12, "spacings_of_the_top_layers_in_the_bulk_and_here_A": [[0.047, 0.058], [0.821, 0.679], [0.047, 0.21]], "the_cover": {"atoms_per_nm2": 5.2, "height_over_the_conductor's_highest_atom_A": 1.1, "bonds_within_1.25_times_its_shortest_A": {"Co": [1.66], "Si": [1.67]}, "percent_of_the_conductance": 0.4}, "percent_of_the_conductance_by_layer_from_the_top": [["Co", 8.6], ["Si", 1.4], ["Si", 1.8], ["Co", 15.8], ["Co", 11.5], ["Si", 1.2], ["Si", 1.2], ["Co", 12.6], ["Co", 23.3], ["Si", 3.4], ["Si", 2.6], ["Co", 16.2]]}, "structure_in_r²SCAN": {"repeat_A": [[4.3833, 0.0, 0.0], [0.0, 4.3833, 0.0]], "currents'_directions": {"[010]": [1.0, 0.0, 0.0], "[001]": [0.0, 1.0, 0.0]}, "atoms_A": [["Co", 5.029, 4.884, 7.6], ["Si", 5.859, 2.701, 7.573], ["Si", 7.223, 4.952, 8.166], ["Co", 3.704, 2.714, 8.446], ["Co", 5.965, 3.663, 9.719], ["Si", 5.064, 5.806, 9.738], ["Si", 3.707, 3.616, 10.535], ["Co", 7.183, 5.868, 10.62], ["Co", 5.037, 4.918, 11.849], ["Si", 5.887, 2.795, 12.059], ["Si", 7.258, 4.896, 12.738], ["Co", 3.72, 2.716, 12.796], ["H", 2.992, 1.705, 13.899]], "their_moments_muB": [0.82, -0.04, -0.01, 0.31, 0.56, -0.02, -0.02, 0.51, 0.37, -0.01, -0.01, 1.12, 0.0]}, "notes_on_the_results": {"doubts": ["It has moments in r²SCAN, unlike the bulk in these runs. r²SCAN tends to overestimate a metal's moments, so they may be too large or spurious.", "Of the bare film. The methods differ by over half on the largest moment, which is part of their spread.", "Of the bare film. In RPBE the conductance changes by over half within 0.1 eV of the chemical potential, so a small error in the levels would move it much."]}, "run_times": ["r²SCAN relaxation of a bulk crystal, in VASP, 2 runs (8 atoms): 38 to 70 s each on 16 vCPUs (AMD EPYC).", "r²SCAN bands of a bulk crystal, in VASP (8 atoms): 986 s on 32 vCPUs (Intel Xeon).", "PBEsol relaxation of a bulk crystal, in VASP, 2 runs (8 atoms): 15 to 37 s each on 16 vCPUs (AMD EPYC).", "PBEsol bands of a bulk crystal, in VASP (8 atoms): 560 s on 32 vCPUs (AMD EPYC).", "RPBE relaxation of a bulk crystal, in VASP, 2 runs (8 atoms): 25 to 71 s each on 16 vCPUs (AMD EPYC).", "RPBE bands of a bulk crystal, in VASP (8 atoms): 476 s on 32 vCPUs (Intel Xeon).", "PBEsol bands with spin–orbit coupling of a bulk crystal, in VASP (8 atoms): 2,521 s on 32 vCPUs (AMD EPYC).", "PBEsol relaxation of a film, in VASP, 10 runs (12 to 13 atoms): 94 to 885 s each on 16 vCPUs (AMD EPYC, Intel Xeon).", "r²SCAN relaxation of a film, in VASP, 6 runs (12 to 13 atoms): 258 to 1,563 s each on 16 vCPUs (AMD EPYC).", "r²SCAN single point of a film, in VASP, 9 runs (12 to 13 atoms): 595 to 1,377 s each on 16 vCPUs (AMD EPYC, Intel Xeon).", "r²SCAN bands of a film, in VASP, 2 runs (12 to 13 atoms): 2,216 to 3,809 s each on 16 vCPUs (AMD EPYC).", "r²SCAN single point of a bulk crystal, in VASP (8 atoms): 175 s on 16 vCPUs (AMD EPYC).", "PBEsol bands of a film, in VASP, 2 runs (12 to 13 atoms): 984 to 2,236 s each on 16 vCPUs (AMD EPYC, Intel Xeon).", "PBEsol single point of a film, in VASP, 3 runs (12 to 13 atoms): 279 to 673 s each on 16 vCPUs (AMD EPYC, Intel Xeon).", "PBEsol single point of a bulk crystal, in VASP (8 atoms): 135 s on 16 vCPUs (Intel Xeon).", "RPBE bands of a film, in VASP, 2 runs (12 to 13 atoms): 1,330 to 2,665 s each on 16 vCPUs (AMD EPYC).", "RPBE single point of a film, in VASP, 3 runs (12 to 13 atoms): 290 to 809 s each on 16 vCPUs (AMD EPYC).", "RPBE single point of a bulk crystal, in VASP (8 atoms): 84 s on 16 vCPUs (AMD EPYC).", "PBEsol relaxation of a film, in VASP, which ended unfinished (13 atoms): 1,526 s on 16 vCPUs (AMD EPYC).", "r²SCAN relaxation of a film, in VASP, which ended unfinished, 2 runs (13 atoms): 2,384 to 3,338 s each on 16 vCPUs (Intel Xeon).", "r²SCAN relaxation of a molecule, in VASP, 2 runs (2 atoms): 26 to 31 s each on 16 vCPUs (AMD EPYC).", "r²SCAN single point of a molecule, in VASP (2 atoms): 12 s on 16 vCPUs (AMD EPYC).", "PBEsol relaxation of a molecule, in VASP, 2 runs (2 atoms): 6 to 11 s each on 16 vCPUs (AMD EPYC, Intel Xeon).", "PBEsol single point of a molecule, in VASP (2 atoms): 7 s on 16 vCPUs (AMD EPYC).", "RPBE relaxation of a molecule, in VASP, 2 runs (2 atoms): 6 to 25 s each on 16 vCPUs (AMD EPYC).", "RPBE single point of a molecule, in VASP (2 atoms): 8 s on 16 vCPUs (AMD EPYC)."]}